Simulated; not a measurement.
{"formula": "Hf4AuSb", "space_group": "C2/m", "property": "electric field gradients and quadrupole couplings", "method": {"name": "r²SCAN", "program": "dft", "known_error": "These runs use's own PAW data, which differ from the ground state's."}, "notes": ["The gradients are for atoms at rest. Vzz is the tensor's principal value of largest size. A coupling is the size of eQVzz/h, for the isotope's tabulated quadrupole moment Q (Stone, IAEA, INDC(NDS)-0833, 2021). A site's number counts its element's sites in the structure's order.", "Spin–orbit coupling is left out, which can move the gradients at and beside Hf, Au and Sb. In our tests it moved some heavy elements' by next to nothing, and Bi's in Bi₂Se₃ by over half."], "caution": "Some of these results are doubtful; see the notes after them.", "structure": {"cell": {"a": 4.987, "b": 10.207, "c": 4.956, "beta": 93.47}, "sites": [["Hf", "4g", 0, 0.3361, 0], ["Hf", "4h", 0, 0.1625, 0.5], ["Au", "2a", 0, 0, 0], ["Sb", "2d", 0, 0.5, 0.5]], "relaxed_in": "r²SCAN", "starting_structure": "a calculated one from the Alexandria database"}, "values": {"sites": {"Hf1": {"Vzz_1e21_V_per_m2": -8.19, "asymmetry": 0.48, "isotope": "177Hf", "quadrupole_coupling_size_MHz": 668, "highest_NQR_line_MHz": 140}, "Hf2": {"Vzz_1e21_V_per_m2": 10.2, "asymmetry": 0.95, "isotope": "177Hf", "quadrupole_coupling_size_MHz": 830, "highest_NQR_line_MHz": 161}, "Au": {"Vzz_1e21_V_per_m2": -24.5, "asymmetry": 0.93, "Vzz_axis": "along b", "isotope": "197Au", "quadrupole_coupling_size_MHz": 324, "highest_NQR_line_MHz": 184}, "Sb": {"Vzz_1e21_V_per_m2": 11.1, "asymmetry": 0.58, "isotope": "121Sb", "quadrupole_coupling_size_MHz": 146, "highest_NQR_line_MHz": 41.3}}}, "ground_state": {"method": "r²SCAN", "program": "dft", "energy_above_hull_meV_per_atom": 96, "magnetic_order": "none"}, "notes_on_the_results": {"notes": ["By Löwdin's projections in the DFT code, Au's d orbitals hold 9.52 electrons, and dxy + dx²−y² − (dxz + dyz)/2 − dz² is 0.00, with z along the axis of Vzz. These counts move charge from anions to cations, so they compare only between sites with like neighbours, and to about 0.03 electron. A positive imbalance makes Vzz more positive, but uneven p orbitals, which aren't counted, often outweigh it.", "The gradient at Au is less sure than the known error says. Those of linear gold(I) were 11 to 38% too small, and those of square-planar gold(III) up to 1.9 mm/s off, most of all where the measured one is near zero.", "At Hf1, Hf2 and Sb, a coarser mesh of k-points may change the gradient by up to a quarter, or by 0.04 × 10²¹ V/m² where it is small.", "Where the asymmetry is near 1, Vzz's sign and axis say little."]}, "run_times": {"this_property": ["r²SCAN single point with electric field gradients (6 atoms, 3,402 k-points): 3.0 min on 16 vCPUs (Intel Xeon).", "r²SCAN single point with electric field gradients on a coarser k-mesh as a check (6 atoms, 1,617 k-points): 72 s on 4 vCPUs (Intel Xeon).", "r²SCAN single point (6 atoms, 720 k-points): 76 s on 4 vCPUs (Intel Xeon).", "Together these used 57 vCPU-minutes."]}}